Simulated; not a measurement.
{"formula": "Pt2BrCl", "space_group": "R3m", "property": "spin–orbit splittings at the band edges", "method": {"name": "r²SCAN with spin–orbit coupling", "program": "dft", "known_error": "In our tests on 11 semiconductors with no atom heavier than tellurium, r²SCAN's split-off energies were typically 5% under the measured ones (in Carrier and Wei, arXiv:cond-mat/0403409), while its gaps are usually too narrow, and its spin splittings have had only one test against measurement (Sakano et al., arXiv:1205.3005)."}, "notes": ["The bands, and so the gap, were made self-consistent with spin–orbit coupling, with no atom moved.", "Coordinates of k are in the reciprocal axes of the conventional cell."], "caution": "The crystal's structure or ground state is in some doubt; see the notes after the results.", "values": {"r²SCAN_gap_without_the_coupling_eV": 1.1, "r²SCAN_gap_with_the_coupling_eV": 1.07, "valence_top_at": "near k = (0.01, 0, 1.5)", "conduction_bottom_at": "near k = (0.21, 0.21, 1.5)", "valence_spin_splitting_meV": 13, "valence_spin_splitting_coefficient_α_eV_Å": 0.37, "conduction_spin_splitting_meV": 36}, "structure": {"cell": {"a": 3.637, "c": 21.743}, "sites": [["Pt", "3a", 0, 0, 0], ["Pt", "3a", 0, 0, 0.266], ["Br", "3a", 0, 0, 0.5312], ["Cl", "3a", 0, 0, 0.7282]], "relaxed_in": "r²SCAN+rVV10", "starting_structure": "a calculated one from the Alexandria database"}, "ground_state": {"method": "r²SCAN+rVV10", "program": "dft", "energy_above_hull_meV_per_atom": 3, "magnetic_order": "none"}, "notes_on_the_results": {"notes": ["Without the coupling, neither edge is a threefold level that lies clear of the other bands, so no split-off energy is given.", "Spins at the valence edge: the band's two branches lie 13 meV apart. The edge lies 0.018 Å⁻¹ from the zone-boundary point k = (0, 0, 1.5), where time reversal makes them meet, and 3.4 meV higher than the band there. Near that point they part by 2αk, with a linear coefficient α of 0.37 eV Å across [0 0 1] and next to nothing along it. The spins circle round the point at right angles to k, in Rashba's pattern. Their component along any one axis makes up at most 50% of their squared length, with each direction of k weighted by its splitting squared. Rashba's pattern makes up 100% of the spins' squared length, with the same weights.", "Spins at the conduction edge: the band's two branches lie 36 meV apart. The edge is a valley away from the k-points at which time reversal makes them meet, so it has no linear coefficient. Of such points the band comes nearest to the edge at the zone-boundary point k = (0, 0, 1.5), 138 meV higher, near which its branches part by 2αk, with α of 0.26 eV Å across [0 0 1] and next to nothing along it.", "The remaining notes are on the crystal's structure and ground state.", "In our tests on compounds of Rh, Ir, Pd, Pt or Au with oxygen or a halogen, so narrow a gap in r²SCAN+rVV10 was typically 45 to 65% narrower than HSE06's, which may itself be too wide."]}, "run_times": {"this_property": ["r²SCAN single point, 2 runs (4 atoms): 6 s (128 k-points) and 11 s (500 k-points) on 4 vCPUs (Intel Xeon).", "r²SCAN single point with band energies, 2 runs (4 atoms, 128 k-points): 6 s (bands at 14 k-points) and 11 s (bands at 96 k-points) on 4 vCPUs (Intel Xeon).", "r²SCAN+SOC single point with band energies (4 atoms, 128 k-points, with a search for the band edges over many further k-points): 22 s on 4 vCPUs (Intel Xeon).", "Together these used 3.7 vCPU-minutes."]}}